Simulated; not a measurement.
{"formula": "Mn2TiS4", "space_group": "Cm", "property": "lattice thermal conductivity", "of": {"temperature_K": 300}, "method": {"name": "the phonons' Boltzmann equation with three-phonon, four-phonon and isotope scattering but none by electrons or spins, and wave-like tunnelling between branches, on forces from r²SCAN", "program": "The DFT code, phono3py 4.13 and FourPhonon 1.3, with our own scripts for the force constants", "known_error": "In our test on six metals, against the lattice's part in published calculations that have the electrons' scattering, three came within 15% and three were about 2 to 4 times too high, and four carbides and nitrides that we checked for their high values were 4 to 9 times too high."}, "notes": ["The crystal is taken as perfectly ordered, and any mixing of its elements on one kind of site, as in a solid solution, would usually lower the conductivity, and greatly if their masses differ widely.", "The conductivity is a mean over directions, for the perfect lattice as it is at 0 K, whether or not that survives to this temperature.", "The force constants were fitted to the forces in 206 randomly displaced supercells, without the long-range forces of Born charges, which need a gap.", "The forces are those of the ferrimagnetic state that was calculated, at 0 K. Heat that the spins carry is left out, and so is their scattering of phonons. That scattering would lower the lattice's part, above all where the spins are disordered.", "In r²SCAN the crystal has no gap, or one of under 0.1 eV. Heat that electrons carry, which is most of a good metal's, is left out, and so is their scattering of phonons. In our test, InAs, InSb and black phosphorus, whose calculated gaps are under 0.1 eV, came within 13% of their measured conductivities. Cu, TiC and θ-TaN came within 15% of the lattice's part in published calculations that have that scattering, but W was 4 times as high. Al was about 2 to 3.5 times as high as published even without it. TiN, HfN, TaC and NbC, which were checked for their high values, were 4 to 9 times as high as published lattice parts.", "The strongest bonds set the cubic forces' share, which says little of a loosely held atom.", "The carriers' medians are weighted by the heat that each mode carries, and that of the free path needn't be the product of the other two. These medians follow whichever modes still carry the heat, so more scattering can raise them.", "Branches are counted from the lowest at each wavevector.", "The phonons' mesh has 1,530 wavevectors, and a listed mode's share of the heat is that of all its equivalent wavevectors together. The modes nearest Γ also stand for the longer waves that the mesh misses, so their shares, and those of the lowest frequencies, depend on the mesh.", "Tunnelling between branches is in the conductivity, and is left out of the shares of the heat and of the medians.", "An element's sites are numbered in the order in which the structure lists them.", "The heat capacity and the diffusivity too are the vibrations' alone.", "The supercells' electrons are smeared by 0.2 eV, which weakens any anomaly that comes from the Fermi surface.", "Wavevectors q are in the reciprocal axes of the conventional cell.", "The remaining notes are on the crystal's structure and ground state.", "r²SCAN can give a metal moments that are too large, or that the real one lacks, and can choose the wrong order."], "caution": "Some of these results are doubtful; see the notes after them.", "structure": {"cell": {"a": 13.14, "b": 3.52, "c": 6.229, "beta": 117.42}, "sites": [["Mn", "2a", 0, 0, 0], ["Mn", "2a", 0.2598, 0, 0.2814], ["Ti", "2a", 0.5277, 0, 0.5589], ["S", "2a", 0.1451, 0, 0.8146], ["S", "2a", 0.3934, 0, 0.7144], ["S", "2a", 0.6304, 0, 0.3027], ["S", "2a", 0.901, 0, 0.2606]], "relaxed_in": "r²SCAN", "starting_structure": "a calculated one, made by putting other elements into a structure from the Materials Project or the Crystallography Open Database and relaxing it with the learned potential PET-OMat"}, "values": {"conductivity_W_per_m_K": 1.9, "conductivity_by_axis_W_per_m_K": {"a": 1.4, "b": 2.7, "c": 1.4}, "principal_conductivities_W_per_m_K": [1.4, 1.6, 2.7], "isotopically_pure_conductivity_W_per_m_K": 1.9, "conductivity_in_100_nm_grains_W_per_m_K": 1.5, "conductivity_by_axis_within_one_100_nm_grain_W_per_m_K": {"a": 1.1, "b": 2.3, "c": 1.2}, "frequency_below_which_heat_is_carried_in_100_nm_grains_cm-1": {"50%": 63, "90%": 157}, "percent_of_heat_by_the_lowest_three_branches_in_100_nm_grains": 73, "lattice_thermal_diffusivity_mm2_per_s": 0.91, "isochoric_heat_capacity_MJ_per_m3_K": 2.08, "heat_carriers": {"median_free_path_nm": 14, "median_speed_km_per_s": 2.7, "median_lifetime_ps": 4.4, "percent_of_heat_capacity_that_carries_half_the_heat": 0.78}, "frequency_below_which_heat_is_carried_cm-1": {"50%": 54, "90%": 146}, "percent_of_heat_by_frequency_cm-1": {"0 to 20": 9, "20 to 40": 26, "40 to 60": 20, "60 to 80": 16, "80 to 100": 7, "100 to 120": 4, "120 to 140": 6, "140 to 160": 4, "160 to 180": 2, "180 to 200": 1, "over 200": 5}, "percent_of_heat_by_branch": {"1": 21, "2": 29, "3": 29, "4": 2, "5": 2, "6": 5, "7 to 21": 13}, "modes_that_carry_the_most_heat": [{"branch": 3, "at": "q = (1/5, 0, 0)", "equivalent_wavevectors": 2, "frequency_cm-1": 30, "speed_km_per_s": 5.1, "lifetime_ps": 36, "percent_of_heat": 4.2}, {"branch": 3, "at": "q = (0, 1/17, 0)", "equivalent_wavevectors": 2, "frequency_cm-1": 33, "speed_km_per_s": 5.6, "lifetime_ps": 21, "percent_of_heat": 3.0}, {"branch": 3, "at": "q = (0, 0, 1/9)", "equivalent_wavevectors": 2, "frequency_cm-1": 36, "speed_km_per_s": 5.2, "lifetime_ps": 16, "percent_of_heat": 2.2}, {"branch": 2, "at": "q = (1/5, 1/17, 0)", "equivalent_wavevectors": 4, "frequency_cm-1": 26, "speed_km_per_s": 3.2, "lifetime_ps": 25, "percent_of_heat": 2.0}, {"branch": 3, "at": "q = (1/5, 1/17, 0)", "equivalent_wavevectors": 4, "frequency_cm-1": 41, "speed_km_per_s": 5.0, "lifetime_ps": 9.2, "percent_of_heat": 1.8}, {"branch": 2, "at": "q = (1/5, 0, −1/9)", "equivalent_wavevectors": 2, "frequency_cm-1": 19, "speed_km_per_s": 2.9, "lifetime_ps": 43, "percent_of_heat": 1.8}, {"branch": 3, "at": "q = (1/5, 1/17, −1/9)", "equivalent_wavevectors": 4, "frequency_cm-1": 44, "speed_km_per_s": 5.0, "lifetime_ps": 8.7, "percent_of_heat": 1.8}, {"branch": 3, "at": "q = (0, 1/17, 1/9)", "equivalent_wavevectors": 4, "frequency_cm-1": 46, "speed_km_per_s": 5.0, "lifetime_ps": 8.2, "percent_of_heat": 1.7}], "heat_capacity_weighted_anharmonic_linewidth_percent_of_frequency": 4.6, "cubic_forces_at_classical_thermal_displacements_percent_of_harmonic": 20, "four_phonon_percent_of_heat_carrying_phonons_scattering": 7, "tunnelling_percent_of_conductivity": 13}, "ground_state": {"method": "r²SCAN", "program": "dft", "energy_above_hull_meV_per_atom": 45, "magnetic_order": "ferrimagnetic"}, "notes_on_the_results": {"notes": ["The direction of the lowest principal value lies 28° from a.", "The conductivity would be 7% higher without four-phonon scattering, and 1% lower in the relaxation-time approximation.", "Our own correction for the longest sound waves, which phono3py's mesh samples poorly, gives 12% of the conductivity.", "The grains' walls are taken to scatter every phonon. The conductivity in grains includes 0.25 W/(m K) of tunnelling, which was calculated again with the walls' scattering added to the modes' widths. The values by axis within one grain include tunnelling.", "Tunnelling isn't calculated again for the mean values without four-phonon scattering and with one isotope of each element, but is held at 0.25 W/(m K).", "By the fitted force constants, the lowest optical mode at Γ is 94 cm⁻¹, moving the atoms mostly along b, with 47% of its kinetic energy on Ti, 42% on Mn (42% on Mn2) and 11% on S; and the lowest mode of the waves that double the cell, at the zone-boundary point q = (1, 0, 0), is 56 cm⁻¹, moving the atoms mostly along b, with 37% of its kinetic energy on Mn (32% on Mn1), 36% on S (13% on S2 and 11% on S1) and 26% on Ti. A mode can be low because its atoms are heavy, so these shares needn't show which atom is held most loosely.", "At 300 K its phonons are strongly damped. Heat then also shifts their frequencies, which is left out, and can change the value by a third or more.", "A separate calculation of its harmonic spectrum, by frozen waves, found no imaginary mode at its own wavevectors.", "The remaining notes are on the crystal's structure and ground state.", "The crystal's relaxation moved far from the starting structure.", "Its opposed Mn moments are equal, as in an antiferromagnet, and it counts as ferrimagnetic only because no symmetry relates their sites.", "The ground state's bands, in r²SCAN, touch or overlap only slightly, and that functional can close a real gap."]}, "run_times": {"this_property": ["Drawing of randomly displaced supercells: 2 s on 4 vCPUs (AMD EPYC).", "r²SCAN single point, 210 runs (spin-polarised): from 14 s (21 atoms, 48 k-points) to 76 s (35 atoms, 36 k-points) on 16 vCPUs, summing to 1.7 h.", "phono3py and FourPhonon, phonon Boltzmann transport with three-phonon scattering and randomly sampled four-phonon processes, after a fit of force constants to given forces (7 atoms, 1,530 three-phonon q-points): 5.7 min on 16 vCPUs (AMD EPYC).", "Together these used 28 vCPU-hours."]}}